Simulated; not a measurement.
{"formula": "Ce2O3", "space_group": "P-3m1", "property": "band gap and magnetic moments under pressure", "method": {"name": "r²SCAN+U (U = 1 eV on Ce), from cells of slightly less and more volume with the shape and atoms relaxed, at 0 K", "program": "dft", "known_error": "In our tests of r²SCAN on nine mostly stiff crystals without moments, the gap's dE/d ln V was on average 1.0 eV from the measured one and its dE/dP 7 meV per GPa, though a soft crystal's error per GPa can be many times that, and those tests say nothing of a magnet's slopes."}, "notes": ["The remaining notes are on the crystal's structure and ground state.", "A real form can lie above another if it is made at high pressure or temperature. DFT can also misrank two forms, as r²SCAN puts rutile above anatase, and hcp Co above bcc.", "In our tests on UO₂, CeO₂ and CeF₃, the gap in r²SCAN+U was about 1 to 3 eV too narrow (against the measured gaps in Chen and Kaltsoyannis, J. Phys. Chem. C 126, 11426, 2022; Lukens et al., Chemical Science, 2023; and Itoh et al., Journal of Luminescence, 2009).", "r²SCAN+U can choose the wrong magnetic order, or give one to a crystal that really has none."], "caution": "The crystal's structure or ground state is in some doubt; see the notes after the results.", "values": {"gap_slope_with_pressure_meV_per_GPa": -27.2, "gap_slope_with_log_volume_eV": 3.29, "least_direct_gap_slope_with_log_volume_eV": 3.29, "log_moment_slope_with_log_volume": 0.13, "hydrostatic_bulk_modulus_GPa": 121}, "measured": ["The measured bulk modulus is 111 GPa (quoted by Ibáñez et al., arXiv:2005.12956, 2020).", "Crystals usually soften as they warm, so a modulus that is measured at room temperature tends to lie below the true one at 0 K.", "Measured: bulk modulus 111 GPa (powder, high-pressure X-ray diffraction)."], "structure": {"cell": {"a": 3.877, "c": 6.091}, "sites": [["Ce", "2d", "1/3", "2/3", 0.2458], ["O", "1a", 0, 0, 0], ["O", "2d", "1/3", "2/3", 0.6457]], "relaxed_in": "r²SCAN+U (U = 1 eV on Ce)", "starting_structure": "a calculated one from the Materials Project"}, "ground_state": {"method": "r²SCAN+U", "program": "dft", "energy_above_hull_meV_per_atom": 24, "band_gap_eV": 1.33, "magnetic_order": "antiferromagnetic"}, "notes_on_the_results": {"notes": ["With 2% less and more volume (steps of 0.02 in ln V), and the shape and atoms relaxed, in the same magnetic order, the pressure changes by +2.51 and −2.33 GPa, which is a bulk modulus of 121 GPa. Each 1% of volume changes a by 0.20% and c by 0.60%.", "The r²SCAN+U gap changes by −67 meV when squeezed and by +65 meV when stretched, so dE/d ln V is 3.29 eV and dE/dP is −27.2 meV per GPa.", "The gap stays direct, so the least direct gap has nearly the same slope.", "The integral of the spin density's size, which is 0.42 μB per atom, changes by −0.26% when squeezed and by +0.24% when stretched, so d ln m/d ln V is 0.13.", "The remaining notes are on the crystal's structure and ground state.", "The crystal lies 24 meV per atom above another structure of this formula, one from the Materials Project in space group Ia-3."]}, "run_times": {"this_property": ["r²SCAN+U relaxation in a fixed cell, 5 runs (5 atoms, 576 k-points, spin-polarised): from 23 s (1 step) to 54 s (5 steps) on 16 vCPUs (AMD EPYC), summing to 3.2 min.", "r²SCAN+U single point with band energies, 3 runs (5 atoms, 576 k-points, bands at 39 k-points, spin-polarised): 35 to 42 s each on 4 vCPUs (AMD EPYC), summing to 1.9 min.", "Together these used 59 vCPU-minutes."]}}